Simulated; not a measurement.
{"film": "amorphous In–Zn oxide (In:Zn = 5:1)", "defect": "one added O", "series": "Added O atoms in amorphous In–Zn oxide (In:Zn = 5:1), from site to site", "method": "Plane-wave PAW DFT in our DFT code, at the one k-point (¼, ¼, ¼) and at the film's own fixed lattice. r²SCAN found the structures, with the middle of a smooth cutoff at 330 eV in the searches and then at 540 eV. HSE06, DD-PBE0 and HISS are single points at those structures, at 510 eV. DD-PBE0 has 1/ε∞ = 0.244 of exact exchange, by the film's calculated ε∞, and HISS is a double range-separated hybrid. An even number of electrons was relaxed without spin, and then tested for a lower magnetic state in r²SCAN, but in the hybrids only at a peroxide's saddles with a narrow gap. \"HSE06, relaxed\" is no single point, but has each structure converged again in HSE06. At each charge DFT relaxed starting structures about the site. Where a first round of those gave a form of the wanted sort, with an even number of electrons, a learned potential proposed more. The lowest form of that sort was taken, which needn't be the lowest in the cell. Where hops were searched, it then settled, step by step, into any lower minimum that it reaches with its charge kept, either over less than 0.2 eV or, if that minimum is no hop away, by a way no higher than its lowest hop. The film wasn't annealed about it. At −2 the added O is an oxide ion like the rest, and is taken to be the one that is left over when all O are matched to the perfect film's sites by the least movement. At 0 two O are bonded, as a peroxide. The first starts lay within about 3.5 Å of the chosen O, and were followed wherever they relaxed to. The charge −1, which has one hole within 4.2 Å of the added O, was searched from their forms. A single hole counts as trapped if two atoms have at least 0.45 of its spin in r²SCAN, by Hirshfeld's moments. r²SCAN tends to spread a hole, and to distort the film too little about it. It may find none where a hybrid would, and the hybrids' single points may bind one too weakly. That, or a missed form, would make the correlation energy U too low. So a hole was also relaxed in HSE06 directly, with the metals pushed back from one O near the defect, and the spin set there. It began from r²SCAN's lowest minimum, or from the form with no hole, and r²SCAN's starts may include its result. In \"HSE06, relaxed\", levels and comparisons between sites take the lower of the two forms, unless that hole went over 4.2 Å away. Where it's over 0.1 eV the lower, those comparisons leave out the other methods' values that involve this charge, as a film's means always do. They leave out those values in every method where HSE06's hole didn't stay at the defect, and r²SCAN's lies over 0.2 eV above one that spread or went elsewhere. A formation energy has the Fermi level at the same method's conduction edge, counts O from ½O₂ at rest, and has Kumagai and Oba's correction for a charge's images. A level (q/q′) is the Fermi level at which those charges' lowest forms tie. Unless they say otherwise, levels are counted from the same method's conduction edge in the perfect cell, with its atoms at rest, so a positive one is in the band. The valence edge is that cell's highest filled level, and a level under it means that the holes would rather be in the band. Two charges' forms may lie at different places, and what is calculated from both then includes the energy of that move. The edges are from a 2×2×2 mesh through Γ. Electrons that spread over more than a quarter of the atoms are the band's, and give no value. Atoms' charges and spins, lengths and harmonic wavenumbers are r²SCAN's, the last with all but the defect's own atoms held. A free energy adds the ideal gases, those atoms' modes and an O₂'s spin states, less the chosen O's three modes for each O of the film that those atoms include or replace, and no other change in the film's vibrations or edges. To see whether the glass itself had relaxed, each of r²SCAN's forms was undone and relaxed, which can miss a gain. A form one hop away wasn't, and may include one. It's the end of a hop that was recorded, and others may end lower. In, Ga and Zn count as bonded to O, F or N within 2.65, 2.35 and 2.5 Å, and to Cl within 0.35 more. Two anions are bonded within 2.1 Å, or 2.3 with Cl. A metal's count of O leaves out an added O₂. Its bond to O is broken or made if it passes that length by 0.15 Å on both sides. Coordinates are in Å from the middle of the defect's anions, or from the O that has most of a lone hole, as are a form's distances to the chosen site and to other forms. The film's change leaves out any atom that is added or taken out, with its bonds.", "film's_making": "The film is modelled by 7 cubic, periodic and stoichiometric cells of 174 atoms, with no surface and no hydrogen of their own. A learned potential cooled each from a melt, at 30 K/ps from 1,900 to 700 K, at no pressure. Most compositions were cooled more slowly, but those like this one then tend to crystallise. 1 more of this film's cells was dropped for beginning to crystallise. r²SCAN relaxed the cells to zero pressure, though a cube keeps a shear stress of about 1 GPa, and aged them: it put a vacancy (neutral, and +2) or a proton at each O, or a hydride beside each metal atom, relaxed, undid that and relaxed again, and kept any form that was over 0.04 eV lower with no O–O or metal–metal bond. A wider search can still find lower ones. A sputtered or ALD film isn't made so, and its structure may differ.", "known_errors": "At 30 sites of ten such defects in three compositions, r²SCAN's search was repeated with up to twice the starts and other random shakes. Of their 55 forms, 51 kept their energy within 0.05 eV. The other four differed by 0.3 to 0.5 eV (20 to 35% of r²SCAN's mean gap), two each way, so a search can miss a lower form. In cells four times as large, relaxed again in r²SCAN at the lower cutoff and with no new search, 55 formation energies moved by 0.13 eV, and 39 levels by 0.12 (root mean squares; both about 9% of that gap). Those of charged added O, of two holes and of two trapped electrons moved by up to 0.5. At the same structures, 16 r²SCAN levels differed in VASP by 0.04 eV, and 47 formation energies by 0.08 (root mean squares; 3 and 6% of that gap). From each method's conduction edge, 27 two-electron levels of added O, and of N, F or Cl in an O's place, lay on average 0.60 eV higher in r²SCAN than in the RPA with G₀W₀'s edge, and 0.42 higher in HSE06 (20 and 14% of G₀W₀'s gap). DD-PBE0's and HISS's differed from the RPA's by 2 and 4% of it (root mean squares).", "lab_check": "No energy or level of this defect in an amorphous film was compared with a measurement, so those and their trends with composition are unchecked. We found no sound measured energy of a peroxide of In, Ga or Zn. In crystals, the enthalpies of making Li₂O₂, SrO₂ and BaO₂ from their metals' oxides and O₂ were compared with measured ones, at 298 K and with r²SCAN's harmonic modes. HSE06's were too high by 0.29 eV for each added O (a root mean square; 49% of their size), which misses our bar of 0.2 eV, DD-PBE0's by 49%, HISS's by 41% and r²SCAN's by 27%. HSE06's changes between metals were off by 17% of the measured changes, within our bar of 50%. HSE06's gap of amorphous InGaZnO₄ is 21% under measured ones, and DD-PBE0's and HISS's are 8 to 9% over.", "cell": {"atoms": "In60 Zn12 O102", "side_Å": 13.24, "film's_density_g/cm³": 6.63}, "site": "cell 5, site 113, an O that was chosen at random, apart from its cell's others, though its defect then led to a lower form of the cell", "cell's_gap_eV": {"r²SCAN": 0.87, "HSE06": 1.91, "DD-PBE0": 2.54, "HISS": 2.81, "HSE06, relaxed": 1.97}, "calculated_static_permittivity_in_the_correction": 15.4, "charges": [{"charge": "0", "starting_structures": "42", "it_is": "a peroxide ion", "bonds": ["O–O at 1.472 Å"], "its_anions": [{"atom": "O", "its_metals_(and_how_many_O_each_has)": "Zn at 1.98 Å (5 O), Zn at 2.05 Å (5 O), In at 2.22 Å (6 O)", "Bader_charge_e": -0.74}, {"atom": "O", "its_metals_(and_how_many_O_each_has)": "Zn at 2.01 Å (4 O), In at 2.42 Å (5 O), In at 2.44 Å (6 O)", "Bader_charge_e": -0.68}], "from_the_chosen_site_Å": 2.83, "film's_change": {"furthest_move": "O by 0.42 Å", "bonds_broken": "1 In–O and 1 Zn–O"}, "atoms_within_3.5_Å_xyz": "O -0.39 -0.57 0.24; O 0.39 0.57 -0.24; Zn 1.74 0.78 1.24; Zn 0.08 -1.43 1.97; Zn -0.43 -2.28 -0.89; In -2.57 -0.26 -0.03; In 2.02 -0.30 -1.84; O -2.19 1.50 1.04; In -0.43 2.20 -1.84; O 0.38 -1.40 -2.52; O -1.98 0.85 -1.98; O 1.00 0.25 2.92; O 3.12 0.14 -0.08; O 1.72 1.88 -1.89; O 1.98 -1.98 1.77; O -2.37 -1.86 -1.42; O -0.81 -3.22 0.83", "its_own_atoms'_wavenumbers_cm⁻¹": [877, 506, 415, 386, 314, 259], "formation_energy_eV": {"r²SCAN": 0.46, "HSE06": 0.63, "DD-PBE0": 0.63, "HISS": 0.48, "HSE06, relaxed": 0.61}, "to_add_for_a_free_energy_eV": {"against": "0.2 bar of O₂"}}, {"charge": "−1", "starting_structures": "15, of which 13 spread the hole over many atoms and 1 trapped their charge on other atoms", "its_anions": [{"atom": "O", "its_metals_(and_how_many_O_each_has)": "Zn at 1.99 Å (5 O), In at 2.17 Å (5 O)", "Bader_charge_e": -0.81, "spin": 0.76}], "atoms_with_at_least_0.1_of_the_hole's_spin": [{"atom": "O", "its_metals_(and_how_many_O_each_has)": "Zn at 1.99 Å (5 O), In at 2.17 Å (5 O)", "Bader_charge_e": -0.81, "spin": 0.76, "is_the_defect's_own_atom": true}, {"atom": "O", "its_metals_(and_how_many_O_each_has)": "In at 2.06 Å (5 O), In at 2.09 Å (6 O), In at 2.12 Å (6 O)", "Bader_charge_e": -1.18, "spin": 0.15, "from_the_first_Å": 2.44, "is_the_defect's_own_atom": false}], "from_the_chosen_site_Å": 2.45, "film's_change": {"furthest_move": "In by 0.56 Å", "move_over_0.5_Å": "1 In", "bonds_broken": "2 In–O", "bonds_made": "1 In–O"}, "atoms_within_3.5_Å_xyz": "O 0.00 0.00 0.00; Zn 1.17 -1.37 0.85; In -0.57 -0.05 -2.10; O -2.16 -0.86 0.74; O 1.51 -0.71 -2.25; O -2.18 1.17 -1.38; O 0.22 2.63 1.13; O 2.61 0.05 1.27; In -1.52 2.50 0.01; O -0.12 -2.95 -0.23; In 1.51 1.55 2.39; O -0.36 0.82 3.22; In -2.14 -0.07 2.64; O -2.01 -1.54 -2.28; O 0.85 -2.11 2.61", "formation_energy_eV": {"r²SCAN": 0.5, "HSE06": 0.77, "DD-PBE0": 0.47, "HISS": 0.27, "HSE06, relaxed": 0.7}, "of_which_the_images'_correction_in_r²SCAN_eV": 0.06, "the_hole_as_it_relaxed_in_HSE06_directly,_with_that_method's_lengths_and_spins": {"its_anions": [{"atom": "O", "its_metals_(and_how_many_O_each_has)": "In at 2.14 Å (5 O), In at 2.35 Å (6 O), In at 2.39 Å (6 O)", "spin": 0.77}], "atoms_with_at_least_0.1_of_the_hole's_spin": [{"atom": "O", "its_metals_(and_how_many_O_each_has)": "In at 2.14 Å (5 O), In at 2.35 Å (6 O), In at 2.39 Å (6 O)", "spin": 0.77, "is_the_defect's_own_atom": true}], "from_the_chosen_site_Å": 4.28, "from_the_other_charges'_forms_Å": {"0": 7.0, "−2": 0.1}, "film's_change": {"furthest_move": "O by 1.34 Å", "move_over_0.5_Å": "12 O and 6 In", "bonds_broken": "11 In–O and 1 Zn–O", "bonds_made": "7 In–O and 1 Zn–O"}, "formation_energy_eV": {"HSE06, relaxed": 0.93}}}, {"charge": "−2", "starting_structures": "39", "it_is": "an oxide ion", "its_anions": [{"atom": "O", "its_metals_(and_how_many_O_each_has)": "In at 2.07 Å (5 O), In at 2.18 Å (6 O), In at 2.20 Å (6 O)", "Bader_charge_e": -1.29}], "from_the_chosen_site_Å": 4.38, "film's_change": {"furthest_move": "O by 1.38 Å", "move_over_0.5_Å": "18 O, 9 In and 1 Zn", "bonds_broken": "14 In–O", "bonds_made": "10 In–O and 1 Zn–O"}, "atoms_within_3.5_Å_xyz": "O 0.00 0.00 0.00; In 1.09 -1.54 -0.86; In -0.37 -1.07 1.87; In -2.12 0.29 -0.51; O 0.14 0.90 2.52; Zn 1.98 1.04 1.78; O -2.44 -0.44 1.44; O 0.06 -2.87 0.49; Zn 0.22 1.77 -2.33; In -0.41 2.72 1.31; O -1.93 -1.72 -1.61; O 2.18 1.43 -1.58; O 0.88 -0.83 -2.82; O -1.57 1.01 -2.57; O -2.23 2.26 0.34; O -0.05 3.23 -1.14; O 1.77 -1.60 2.47", "its_own_atoms'_wavenumbers_cm⁻¹": [519, 389, 330], "formation_energy_eV": {"r²SCAN": -0.42, "HSE06": -0.28, "DD-PBE0": -0.86, "HISS": -1.07, "HSE06, relaxed": -0.35}, "of_which_the_images'_correction_in_r²SCAN_eV": 0.32, "to_add_for_a_free_energy_eV": {"against": "0.2 bar of O₂"}}], "between_the_charges'_forms_in_r²SCAN_Å": {"0 and −1": 2.4, "0 and −2": 7.1, "−1 and −2": 6.2}, "levels_from_the_conduction_edge_eV": {"(0/−2)": {"r²SCAN": -0.44, "HSE06": -0.46, "DD-PBE0": -0.74, "HISS": -0.77, "HSE06, relaxed": -0.48}, "(0/−1)": {"r²SCAN": 0.04, "HSE06": 0.14, "DD-PBE0": -0.15, "HISS": -0.21, "HSE06, relaxed": 0.09}, "(−1/−2)": {"r²SCAN": -0.92, "HSE06": -1.05, "DD-PBE0": -1.34, "HISS": -1.33, "HSE06, relaxed": -1.05}}, "those_levels_over_the_valence_edge_eV": {"(0/−2)": {"r²SCAN": 0.43, "HSE06": 1.45, "DD-PBE0": 1.8, "HISS": 2.03, "HSE06, relaxed": 1.48}, "(0/−1)": {"r²SCAN": 0.91, "HSE06": 2.05, "DD-PBE0": 2.39, "HISS": 2.59, "HSE06, relaxed": 2.05}, "(−1/−2)": {"r²SCAN": -0.05, "HSE06": 0.86, "DD-PBE0": 1.2, "HISS": 1.48, "HSE06, relaxed": 0.91}}, "correlation_energy_U,_the_second_electron's_level_less_the_first's_eV": {"r²SCAN": -0.96, "HSE06": -1.19, "DD-PBE0": -1.18, "HISS": -1.12, "HSE06, relaxed": -1.14}, "stablest_of_these_charges_at_the_conduction_edge,_before_any_hop": {"r²SCAN": "−2", "HSE06": "−2", "DD-PBE0": "−2", "HISS": "−2", "HSE06, relaxed": "−2"}, "those_methods_agree_on_it": true, "notes": ["Adding this defect and undoing it lowered the cell by 0.45 eV in r²SCAN, so the search began again from the lower cell, in which the chosen O may have moved, and all values are counted from that.", "At charge −2, this is the form into which it settled while its hops were searched, 0.15 eV under the first search's lowest in r²SCAN.", "At charge −2, the film doesn't go back once the defect is undone, but in r²SCAN stays 0.12 eV over where it began.", "At charge −1, r²SCAN's search also reached a form that is 0.23 eV lower, but isn't counted, as it traps its charge on other atoms.", "At charge −1, r²SCAN's search also reached a form that is 0.27 eV lower, but isn't counted, as it spreads its hole over many atoms.", "In r²SCAN the level (−1/−2) is under the valence edge, so that charge's holes would rather be in the band."], "note_on_the_runs": "A run of rough relaxations has up to four, with the time of all and the steps of the longest.", "run_times": ["rough r²SCAN relaxations of a search, in our DFT code, 100 runs (174 to 175 atoms): 94 to 3,209 s each on 4 vCPUs (AMD EPYC, Intel Xeon).", "relaxations with a learned potential, and not DFT, 6 runs (175 atoms): 5 to 8 s each on one shared H100.", "r²SCAN relaxation and single point, in our DFT code, 9 runs (174 to 175 atoms): 213 to 1,167 s each on 8 vCPUs (AMD EPYC, Intel Xeon).", "single points in HSE06, DD-PBE0, HISS, with the search for lower states, in our DFT code, 5 runs (174 to 175 atoms): 39 to 113 s each on one H100.", "HSE06 relaxation and single point, in our DFT code, 7 runs (174 to 175 atoms): 26 to 73 s each on one H100.", "r²SCAN force constants by finite differences, in our DFT code, 4 runs (174 to 175 atoms): 287 to 641 s each on 8 vCPUs (AMD EPYC, Intel Xeon).", "the molecule O₂ in each method, in our DFT code (2 atoms): 76 s on one H200.", "rough r²SCAN relaxations of a search, in our DFT code (174 atoms): 108 s on 8 vCPUs (AMD EPYC).", "single points in r²SCAN, HSE06, DD-PBE0, HISS, with the search for lower states, in our DFT code (174 atoms): 149 s on one H100.", "single points in HSE06, with the search for lower states, in our DFT code (174 atoms): 41 s on one H100."]}